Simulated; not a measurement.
{"formula": "BiRhO3", "space_group": "Pnma", "property": "large polarons", "method": {"name": "r²SCAN, by Fröhlich's model and Feynman's solution of it, from the band masses, the Born charges and the vibrations at Γ", "program": "dft", "known_error": "In our tests on six simple semiconductors and halides, the electrons' coupling lay within 20% of the value that follows from measurements in five (listed by Devreese, arXiv:cond-mat/0004497) and was half of it in CuCl (whose measured phonon we took from memory), and holes, edges of d or f bands and compounds of Pb, Bi or Po weren't tested."}, "notes": ["Spin–orbit coupling is left out. Where an edge is made of the levels of Bi, other than s levels, it can change that carrier's mass severalfold, and the other values change with the mass.", "Masses are in electron masses, at the polar phonons' energy from each band edge, and α is the Fröhlich coupling. The model leaves out short-range forces, which can trap a carrier whatever its α.", "Here k is in the reciprocal vectors of the cell that is given.", "The remaining notes are on the crystal's structure and ground state.", "A real form can lie above another if it is made at high pressure or temperature. DFT can also misrank two forms, as r²SCAN puts rutile above anatase, and hcp Co above bcc."], "caution": "Some of these results are doubtful; see the notes after them.", "values": {"electron_frohlich_coupling": 2.73, "electron_polaron_binding_meV": 71, "electron_polaron_mass_m_e": 3.7, "hole_frohlich_coupling": 2.39, "hole_polaron_binding_meV": 62, "hole_polaron_mass_m_e": 2.7, "mean_longitudinal_polar_phonon_meV": 25}, "structure": {"cell": {"a": 5.853, "b": 7.756, "c": 5.361}, "sites": [["Bi", "4c", 0.0632, 0.25, 0.4846], ["Rh", "4a", 0, 0, 0], ["O", "4c", 0.4589, 0.25, 0.618], ["O", "8d", 0.1865, 0.5428, 0.6723]], "relaxed_in": "r²SCAN", "starting_structure": "a calculated one from the Materials Project"}, "ground_state": {"method": "r²SCAN", "program": "dft", "energy_above_hull_meV_per_atom": 26, "magnetic_order": "none"}, "notes_on_the_results": {"notes": ["ε∞ is 11.97 and ε₀ is too large to be sure of, and 1/ε∞ − 1/ε₀, as a mean over directions, is 0.0742. The longitudinal polar modes that screen most lie between 8 and 71 meV. One mean stands for them only roughly.", "Electrons, at a point near k = (0, 0.27, 0): the conductivity mass is 2.1, and α uses ⟨√m⟩² = 2.1. Summed over the polar modes, α is 2.73, and with a mean phonon of 25 meV the length √(ħ/2mω) is 8.4 Å. The polaron is bound by 71.4 meV, and its mass is 3.7.", "Holes, at a point near k = (0.32, 0, 0.23): the conductivity mass is 1.6, and α uses ⟨√m⟩² = 1.7. Summed over the polar modes, α is 2.39, and with a mean phonon of 25 meV the length √(ħ/2mω) is 9.6 Å. The polaron is bound by 61.8 meV, and its mass is 2.7.", "With so narrow a calculated gap, ε∞ and a light band's mass can be far off, and the polarons' values with them.", "The remaining notes are on the crystal's structure and ground state.", "Another structure of this formula, one built by analogy with a form of CaRhO₃, in space group Cmcm, lies 25 meV per atom below the crystal.", "In our tests on compounds of Rh, Ir, Pd, Pt or Au with oxygen or a halogen, so narrow a gap in r²SCAN was typically 45 to 65% narrower than HSE06's, which may itself be too wide."]}, "run_times": {"this_property": ["r²SCAN DFPT Γ-point phonons, permittivity and Born charges with their ground state (20 atoms, 96 k-points, further k-points of its own for the field's response): 1.7 min on 16 vCPUs (AMD EPYC).", "r²SCAN DFPT Γ-point phonons with their ground state (20 atoms, 392 k-points): 3.8 min on 16 vCPUs (AMD EPYC).", "r²SCAN single point with band energies, 2 runs (20 atoms, 96 k-points): 15 s (bands at 98 k-points) and 23 s (bands at 197 k-points) on 16 vCPUs (AMD EPYC).", "r²SCAN single point with band energies, 2 runs (20 atoms, 96 k-points): 16 s (bands at 14 k-points) and 17 s (bands at 1 k-point) on 4 vCPUs (AMD EPYC).", "Together these used 1.7 vCPU-hours."]}}